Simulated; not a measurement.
{"formula": "BaSrAu", "space_group": "P3m1", "property": "Bader charges", "method": {"name": "r²SCAN+rVV10, with Bader's analysis of the density", "program": "our DFT code", "known_error": "In our tests on over 100 crystals, our DFT code's and VASP's mean charges of an element differed by 0.01 e in the median, and by about 0.3 e at most, in perchlorates, where our DFT code's match a calculation with all the electrons."}, "notes": ["A Bader charge is not an oxidation state: in a salt it's usually smaller, and in an alloy it also counts how the atoms share the space.", "Our own script averages the atoms' charges, and gives any maximum of the density on a bond between two like atoms of a non-metal or metalloid to those atoms.", "Electrons between the atoms, as in an electride, count as an atom's unless the density has a maximum there.", "The values leave out spin–orbit coupling."], "caution": "The crystal's structure or ground state is in some doubt; see the notes after the results.", "values": {"mean_charges_e": {"Ba": 0.93, "Sr": 0.87, "Au": -1.8}, "mean_basin_volumes_Å3": {"Ba": 42.7, "Sr": 40.9, "Au": 51.2}}, "structure": {"cell": {"a": 4.595, "c": 7.372}, "sites": [["Ba", "1a", 0, 0, 0], ["Sr", "1b", "1/3", "2/3", 0.4739], ["Au", "1c", "2/3", "1/3", 0.2497]], "relaxed_in": "r²SCAN+rVV10", "starting_structure": "a calculated one from the Alexandria database"}, "ground_state": {"method": "r²SCAN+rVV10", "program": "our DFT code", "energy_above_hull_meV_per_atom": 51, "magnetic_order": "ferromagnetic", "kind_of_order_is_decided_in_this_method": false}, "notes_on_the_results": {"notes": ["The remaining notes are on the crystal's structure and ground state.", "Another structure of this formula, one built by analogy with a form of SrCaAu, in space group Pbca, lies 40 meV per atom below the crystal.", "The magnetic order is undecided, since no order with opposed spins was tried. DFT often gives a metal weak moments that the real one lacks, so this one's may not be real."]}, "run_times": {"this_property": ["Our DFT code, r²SCAN+rVV10 single point with Bader charges (3 atoms, 1,944 k-points, spin-polarised): 69 s on 16 vCPUs (Intel Xeon)."]}}